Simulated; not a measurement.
{"material": "Pt₂Sn₃ on GaN(0001)", "family": "contacts to nitride semiconductors", "design": {"semiconductor": "GaN", "face": "(0001)", "contact": "Pt2Sn3"}, "name": "Pt₂Sn₃ on GaN(0001)", "semiconductor": "GaN", "semiconductor_face": "(0001)", "contact": "Pt2Sn3", "contact_structure": "relaxed from COD 1522860", "contact_space_group": "P6_3/mmc", "spin": "none, so any magnetic order is left out", "terminating_element": null, "segregated_element": null, "method": "Periodic cells of alternating semiconductor and contact, each with two interfaces and its own orientation of the contact, which takes the strain. The learned potential PET-MAD chose each cell's endings and arrangement. Our DFT code then relaxed all but the semiconductor's middle in r²SCAN (PAW, 480 eV). A barrier joins r²SCAN's Fermi level to the bulk's HSE06 band edges through the electrostatic potential in that middle, with spin–orbit coupling in the valence edge. It is the named face's, and the interface energy is the mean of that face's and the opposite one's. The interface energy is against the bulk semiconductor and the strained contact, whose strain energy is the learned potential's, at the chemical potentials given, which are in the middle of any range that is left free, and against the pure element for any added atoms. That with no reservoir has each cell at the potentials that favour it least, of those that the two crystals allow. A relaxation has settled once its forces are under 0.12 eV/Å and the next step promises under 0.03 eV, or once they are under 0.35 eV/Å and two steps have gained under 0.03 eV.", "check_against_measurements": {"summary": "This method failed its comparison with measurements on such contacts. Against published electron barriers of 13 contacts on GaN and AlN, it was 1.16 eV off (root mean square), though studies of n-type and p-type layers differ by more than that among themselves. Within one study, the difference between two contacts was 1.00 eV off, which is worse than the 0.42 eV of predicting none. AlGaN₂, BN, most compounds and interface energies are unchecked. That comparison came before the search was made to favour stoichiometric faces, and a rerun of most of its cases was still worse than predicting none. The calculated gaps of GaN and AlN are 3.15 and 5.61 eV, against a measured 3.43 (Liu et al., MRS Proceedings) and 6.02 (Physical Review B 82, 075208, 2010). So these values are this method's, and aren't known to be a real contact's.", "properties": {}}, "notes": ["with one cell, the barrier is that of the arrangement found, and another search could give a different one", "on this polar face the barrier is rough, as the potential's slope in the semiconductor's middle is followed in a straight line to the face", "every interface is clean and at 0 K; the search lets the outer 3 to 4 Å of each crystal mix, which for a reactive metal can take up most or all of the contact, as that may be only 11 Å thick", "the search is short and can miss the lowest arrangement, and the barriers have no image lowering or band bending", "the k-mesh is shifted to leave out the zone's centre, so states at a band's very edge aren't sampled; a negative barrier means that the Fermi level lies in the band, and its size is rough", "VASP supplied the band edges' small steps from the k-mesh to the true extrema, and the spin–orbit shift", "in choosing the cells, any more or less N than a stoichiometric face has was priced at whichever end of the semiconductor's range of chemical potentials favours it least", "the search could add or remove outer atoms, so the element that meets the contact needn't be the one that usually ends this face"], "electron_barrier_eV": 1.02, "hole_barrier_eV": 2.13, "hse06_band_gap_eV": 3.15, "interface_energy_J_per_m2": 1.52, "interface_energy_with_no_reservoir_J_per_m2": 1.71, "values_are": "means over the cells", "cells_without_a_result": 0, "barrier_standard_error_eV": 0.27, "barrier_standard_error_is": "from the 0.27 eV by which such a contact's cells usually scatter", "chemical_potentials_against_the_elements_eV": {"Ga": -0.65, "N": -0.65, "Pt": -0.73, "Sn": -0.49}, "cells": [{"contact_face": "(0001)", "contact_strains_percent": [-3.5, -3.5], "area_angstrom2": 61.6, "formula": "Ga63N63Pt26Sn36", "electron_barrier_eV": 1.02, "hole_barrier_eV": 2.13, "interface_energy_J_per_m2": 1.52, "rough_electron_barrier_at_the_opposite_face_eV": 1.92, "k_mesh": [4, 4, 1], "largest_force_eV_per_angstrom": 0.112, "relaxation_settled": true, "thickest_mixed_layer_angstrom": 0.0, "contact_atoms": 62, "contact_atoms_over_3.6_angstrom_from_the_semiconductors": 48, "structure_from_the_learned_potential": {"lattice_angstrom": [[-1.594, 8.284, 0.0], [-6.377, -5.523, 0.0], [1.855, -1.185, 45.138]], "species": ["Sn", "Sn", "Sn", "Sn", "Pt", "Pt", "Pt", "Pt", "Sn", "Sn", "Pt", "Sn", "Sn", "N", "N", "N", "N", "N", "N", "N", "Ga", "Ga", "Ga", "Ga", "Ga", "Ga", "Ga", "N", "N", "N", "N", "N", "N", "N", "Ga", "Ga", "Ga", "Ga", "Ga", "Ga", "Ga", "N", "N", "N", "N", "N", "N", "N", "Ga", "Ga", "Ga", "Ga", "Ga", "Ga", "Ga", "N", "N", "N", "N", "N", "N", "N", "Ga", "Ga", "Ga", "Ga", "Ga", "Ga", "Ga", "N", "N", "N", "N", "N", "N", "N", "Ga", "Ga", "Ga", "Ga", "Ga", "Ga", "Ga", "N", "N", "N", "N", "N", "N", "N", "Ga", "Ga", "Ga", "Ga", "Ga", "Ga", "Ga", "N", "N", "N", "N", "N", "N", "N", "Ga", "Ga", "Ga", "Ga", "Ga", "Ga", "Ga", "Ga", "N", "N", "N", "N", "N", "N", "N", "Ga", "Ga", "Ga", "Ga", "Ga", "Ga", "N", "N", "N", "N", "N", "N", "Ga", "Ga", "Ga", "Ga", "Ga", "Ga", "Ga", "N", "Sn", "Sn", "Sn", "Sn", "Pt", "Pt", "Pt", "Pt", "Pt", "Sn", "Sn", "Sn", "Sn", "Pt", "Pt", "Pt", "Pt", "Sn", "Sn", "Sn", "Sn", "Sn", "Sn", "Sn", "Sn", "Pt", "Pt", "Pt", "Pt", "Sn", "Sn", "Sn", "Sn", "Pt", "Pt", "Pt", "Pt", "Sn", "Sn", "Sn", "Sn", "Sn", "Sn", "Sn", "Sn", "Pt", "Pt", "Pt", "Pt"], "cartesian_positions_angstrom": [[-4.776, -2.76, -15.484], [-5.605, 1.37, -15.484], [-1.566, -0.017, -15.486], [-2.382, 4.173, -15.482], [-7.223, 3.02, -14.063], [-3.187, 1.842, -14.2], [-3.782, 6.045, -14.064], [-6.528, -0.772, -14.061], [-1.055, 2.523, -12.808], [-3.659, -0.344, -12.807], [-4.78, -2.762, -12.846], [-4.843, 3.342, -12.808], [-1.592, 6.442, -12.407], [-1.54, 2.722, -10.71], [-1.613, 8.164, -10.688], [-4.771, 2.825, -10.708], [-3.244, -0.024, -10.708], [-4.779, -2.762, -10.657], [-3.071, 5.564, -10.687], [-6.464, 0.078, -10.686], [-3.185, 1.841, -10.129], [-6.327, -3.78, -10.078], [-1.572, 4.574, -10.004], [-1.624, -0.921, -10.002], [-6.358, 1.871, -10.003], [-4.886, -0.912, -10.078], [-4.717, 4.691, -10.078], [-3.186, 1.841, -8.151], [-6.368, -3.704, -8.114], [-1.612, -0.911, -8.06], [-6.356, 1.855, -8.06], [-4.804, -0.914, -8.114], [-1.589, 4.58, -8.06], [-4.764, 4.62, -8.114], [-6.378, 0.004, -7.448], [-3.182, 5.525, -7.448], [-1.587, 2.735, -7.469], [-3.212, 0.01, -7.468], [-1.592, 8.281, -7.448], [-4.78, -2.76, -7.482], [-4.759, 2.78, -7.468], [-4.782, -2.761, -5.521], [-6.376, 0.001, -5.499], [-3.196, 0.005, -5.513], [-4.774, 2.766, -5.513], [0.001, -0.001, -5.499], [-1.593, 2.752, -5.514], [-3.186, 5.523, -5.499], [-6.373, -3.682, -4.871], [-1.593, 4.597, -4.871], [-4.783, -0.922, -4.871], [-6.371, 1.844, -4.871], [-1.597, -0.917, -4.871], [-3.187, 1.841, -4.868], [-4.782, 4.605, -4.871], [-6.377, -3.682, -2.917], [-1.594, 4.602, -2.917], [-4.783, -0.92, -2.917], [-6.377, 1.841, -2.917], [-1.594, -0.92, -2.917], [-3.188, 1.841, -2.917], [-4.783, 4.602, -2.917], [-4.783, -2.761, -2.277], [-6.377, 0.0, -2.277], [-3.188, 0.0, -2.277], [-4.783, 2.761, -2.277], [0.0, 0.0, -2.277], [-1.594, 2.761, -2.277], [-3.188, 5.522, -2.277], [-4.783, -2.761, -0.32], [-6.377, 0.0, -0.32], [-3.188, 0.0, -0.32], [-4.783, 2.761, -0.32], [0.0, 0.0, -0.32], [-1.594, 2.761, -0.32], [-3.188, 5.522, -0.32], [-6.377, -3.682, 0.32], [-1.594, 4.602, 0.32], [-4.783, -0.92, 0.32], [-6.377, 1.841, 0.32], [-1.594, -0.92, 0.32], [-3.188, 1.841, 0.32], [-4.783, 4.602, 0.32], [-6.377, -3.682, 2.277], [-1.594, 4.602, 2.277], [-4.783, -0.92, 2.277], [-6.377, 1.841, 2.277], [-1.594, -0.92, 2.277], [-3.188, 1.841, 2.277], [-4.783, 4.602, 2.277], [-4.783, -2.761, 2.917], [-6.377, 0.0, 2.917], [-3.188, 0.0, 2.917], [-4.783, 2.761, 2.917], [0.0, 0.0, 2.917], [-1.594, 2.761, 2.917], [-3.188, 5.522, 2.917], [-4.784, -2.762, 4.876], [-6.379, 0.0, 4.892], [-3.19, -0.001, 4.879], [-4.783, 2.76, 4.886], [-0.002, 0.003, 4.887], [-1.595, 2.757, 4.883], [-3.192, 5.524, 4.882], [-6.371, -3.677, 5.502], [-1.603, 4.597, 5.492], [-4.778, -0.927, 5.497], [-6.378, 1.847, 5.501], [-1.599, -0.919, 5.498], [-3.188, 1.837, 5.501], [-4.788, 4.604, 5.498], [-6.377, -0.015, 8.012], [-4.792, 4.607, 7.465], [-6.363, -3.677, 7.477], [-3.183, 1.835, 7.476], [-1.61, -0.92, 7.47], [-4.78, -0.932, 7.466], [-1.61, 4.591, 7.472], [-6.379, 1.85, 7.49], [-1.583, 2.744, 8.079], [-0.029, 0.01, 8.066], [-3.203, -0.002, 8.107], [-4.773, -2.761, 8.138], [-3.21, 5.525, 8.078], [-4.76, 2.78, 8.076], [-3.204, 5.502, 10.045], [-4.757, -2.74, 10.102], [-4.771, 2.761, 10.06], [-1.559, 2.749, 10.075], [-0.034, -0.0, 10.067], [-3.214, -0.005, 10.076], [-4.815, -0.904, 10.764], [-1.617, 4.596, 10.494], [-6.382, 1.856, 10.385], [-1.63, -0.941, 10.742], [-6.334, -3.68, 10.789], [-3.173, 1.826, 10.748], [-4.775, 4.594, 10.875], [-6.403, 0.002, 10.01], [-5.566, -4.18, 13.338], [-5.879, -0.303, 13.357], [-1.952, -1.463, 13.34], [-2.936, 2.307, 13.34], [-4.557, 4.396, 13.339], [-4.441, -2.024, 14.801], [-1.941, 4.773, 14.476], [-5.396, 2.016, 14.649], [-1.343, 0.702, 14.826], [-0.476, 3.021, 15.994], [-3.76, 0.267, 16.028], [-1.34, 7.062, 15.954], [-4.479, 4.328, 16.099], [-2.113, 4.81, 17.41], [-5.316, 2.05, 17.503], [-1.335, 0.673, 17.58], [-4.517, -2.091, 17.583], [-2.096, -1.656, 18.522], [-5.31, -4.406, 18.54], [-2.924, 2.542, 18.522], [-6.134, -0.241, 18.534], [-2.121, 4.81, 20.398], [-5.311, 2.048, 20.389], [-1.334, 0.669, 20.389], [-4.514, -2.088, 20.383], [-2.124, -1.633, 21.442], [-5.314, -4.391, 21.44], [-2.923, 2.51, 21.444], [-6.106, -0.252, 21.446], [-4.517, 4.346, 22.854], [-1.326, 7.111, 22.854], [-3.714, 0.201, 22.849], [-0.528, 2.962, 22.85], [-2.122, -1.645, 24.266], [-5.315, -4.402, 24.265], [-2.926, 2.496, 24.264], [-6.111, -0.263, 24.263], [-2.123, 4.796, 25.316], [-5.318, 2.036, 25.317], [-1.329, 0.658, 25.318], [-4.516, -2.1, 25.318], [-2.123, -1.654, 27.172], [-5.306, -4.399, 27.172], [-2.932, 2.501, 27.173], [-6.111, -0.264, 27.182], [-2.137, 4.793, 28.204], [-5.313, 2.05, 28.203], [-1.328, 0.657, 28.156], [-4.504, -2.113, 28.204]]}, "structure_relaxed_in_r2scan": {"lattice_angstrom": [[-1.594, 8.284, 0.0], [-6.377, -5.523, 0.0], [1.856, -1.141, 45.08]], "species": ["Sn", "Sn", "Sn", "Sn", "Pt", "Pt", "Pt", "Pt", "Sn", "Sn", "Pt", "Sn", "Sn", "N", "N", "N", "N", "N", "N", "N", "Ga", "Ga", "Ga", "Ga", "Ga", "Ga", "Ga", "N", "N", "N", "N", "N", "N", "N", "Ga", "Ga", "Ga", "Ga", "Ga", "Ga", "Ga", "N", "N", "N", "N", "N", "N", "N", "Ga", "Ga", "Ga", "Ga", "Ga", "Ga", "Ga", "N", "N", "N", "N", "N", "N", "N", "Ga", "Ga", "Ga", "Ga", "Ga", "Ga", "Ga", "N", "N", "N", "N", "N", "N", "N", "Ga", "Ga", "Ga", "Ga", "Ga", "Ga", "Ga", "N", "N", "N", "N", "N", "N", "N", "Ga", "Ga", "Ga", "Ga", "Ga", "Ga", "Ga", "N", "N", "N", "N", "N", "N", "N", "Ga", "Ga", "Ga", "Ga", "Ga", "Ga", "Ga", "Ga", "N", "N", "N", "N", "N", "N", "N", "Ga", "Ga", "Ga", "Ga", "Ga", "Ga", "N", "N", "N", "N", "N", "N", "Ga", "Ga", "Ga", "Ga", "Ga", "Ga", "Ga", "N", "Sn", "Sn", "Sn", "Sn", "Pt", "Pt", "Pt", "Pt", "Pt", "Sn", "Sn", "Sn", "Sn", "Pt", "Pt", "Pt", "Pt", "Sn", "Sn", "Sn", "Sn", "Sn", "Sn", "Sn", "Sn", "Pt", "Pt", "Pt", "Pt", "Sn", "Sn", "Sn", "Sn", "Pt", "Pt", "Pt", "Pt", "Sn", "Sn", "Sn", "Sn", "Sn", "Sn", "Sn", "Sn", "Pt", "Pt", "Pt", "Pt"], "cartesian_positions_angstrom": [[-4.785, -2.783, -15.489], [-5.594, 1.357, -15.468], [-1.573, -0.025, -15.469], [-2.394, 4.147, -15.47], [-7.204, 3.046, -14.082], [-3.186, 1.825, -14.177], [-3.824, 6.02, -14.092], [-6.515, -0.81, -14.092], [-1.057, 2.543, -12.8], [-3.63, -0.37, -12.793], [-4.784, -2.762, -12.836], [-4.86, 3.329, -12.807], [-1.587, 6.443, -12.438], [-1.537, 2.723, -10.708], [-1.619, 8.177, -10.668], [-4.773, 2.833, -10.71], [-3.25, -0.028, -10.704], [-4.782, -2.758, -10.622], [-3.08, 5.561, -10.674], [-6.46, 0.081, -10.68], [-3.188, 1.843, -10.143], [-6.328, -3.777, -10.072], [-1.573, 4.58, -10.012], [-1.624, -0.924, -10.005], [-6.364, 1.877, -10.011], [-4.893, -0.911, -10.072], [-4.721, 4.696, -10.076], [-3.187, 1.842, -8.153], [-6.372, -3.702, -8.101], [-1.615, -0.912, -8.053], [-6.359, 1.856, -8.057], [-4.805, -0.911, -8.102], [-1.589, 4.582, -8.058], [-4.765, 4.619, -8.103], [-6.38, 0.006, -7.452], [-3.182, 5.524, -7.452], [-1.591, 2.737, -7.473], [-3.212, 0.012, -7.472], [-1.595, 8.28, -7.453], [-4.782, -2.76, -7.486], [-4.761, 2.778, -7.473], [-4.782, -2.76, -5.516], [-6.378, 0.001, -5.495], [-3.196, 0.006, -5.508], [-4.774, 2.766, -5.509], [0.001, -0.001, -5.495], [-1.594, 2.753, -5.509], [-3.186, 5.524, -5.495], [-6.374, -3.682, -4.877], [-1.594, 4.597, -4.877], [-4.784, -0.922, -4.877], [-6.372, 1.844, -4.877], [-1.598, -0.917, -4.877], [-3.188, 1.842, -4.872], [-4.783, 4.605, -4.877], [-6.377, -3.682, -2.917], [-1.594, 4.602, -2.917], [-4.783, -0.92, -2.917], [-6.377, 1.841, -2.917], [-1.594, -0.92, -2.917], [-3.188, 1.841, -2.917], [-4.783, 4.602, -2.917], [-4.783, -2.761, -2.277], [-6.377, 0.0, -2.277], [-3.188, 0.0, -2.277], [-4.783, 2.761, -2.277], [0.0, 0.0, -2.277], [-1.594, 2.761, -2.277], [-3.188, 5.522, -2.277], [-4.783, -2.761, -0.32], [-6.377, 0.0, -0.32], [-3.188, 0.0, -0.32], [-4.783, 2.761, -0.32], [0.0, 0.0, -0.32], [-1.594, 2.761, -0.32], [-3.188, 5.522, -0.32], [-6.377, -3.682, 0.32], [-1.594, 4.602, 0.32], [-4.783, -0.92, 0.32], [-6.377, 1.841, 0.32], [-1.594, -0.92, 0.32], [-3.188, 1.841, 0.32], [-4.783, 4.602, 0.32], [-6.377, -3.682, 2.277], [-1.594, 4.602, 2.277], [-4.783, -0.92, 2.277], [-6.377, 1.841, 2.277], [-1.594, -0.92, 2.277], [-3.188, 1.841, 2.277], [-4.783, 4.602, 2.277], [-4.783, -2.761, 2.917], [-6.377, 0.0, 2.917], [-3.188, 0.0, 2.917], [-4.783, 2.761, 2.917], [0.0, 0.0, 2.917], [-1.594, 2.761, 2.917], [-3.188, 5.522, 2.917], [-4.779, -2.762, 4.869], [-6.374, 0.002, 4.874], [-3.185, 0.001, 4.873], [-4.777, 2.762, 4.877], [0.005, 0.003, 4.878], [-1.585, 2.758, 4.869], [-3.187, 5.521, 4.867], [-6.368, -3.676, 5.518], [-1.595, 4.598, 5.5], [-4.779, -0.924, 5.504], [-6.372, 1.844, 5.511], [-1.59, -0.924, 5.504], [-3.177, 1.844, 5.508], [-4.781, 4.607, 5.51], [-6.383, -0.026, 8.063], [-4.775, 4.611, 7.462], [-6.355, -3.672, 7.48], [-3.163, 1.849, 7.463], [-1.59, -0.928, 7.456], [-4.778, -0.927, 7.456], [-1.596, 4.592, 7.445], [-6.369, 1.846, 7.481], [-1.568, 2.77, 8.132], [-0.019, 0.01, 8.084], [-3.186, 0.0, 8.084], [-4.756, -2.754, 8.148], [-3.176, 5.512, 8.117], [-4.749, 2.78, 8.082], [-3.17, 5.489, 10.05], [-4.733, -2.735, 10.112], [-4.755, 2.765, 10.056], [-1.54, 2.768, 10.087], [-0.018, -0.005, 10.075], [-3.18, 0.0, 10.016], [-4.769, -0.872, 10.749], [-1.599, 4.602, 10.815], [-6.365, 1.84, 10.392], [-1.626, -0.958, 10.724], [-6.326, -3.672, 10.781], [-3.143, 1.813, 10.718], [-4.74, 4.598, 10.842], [-6.4, -0.013, 10.022], [-5.654, -4.113, 13.367], [-5.638, -0.259, 13.265], [-2.01, -1.462, 13.318], [-3.044, 2.201, 13.287], [-4.609, 4.375, 13.34], [-4.517, -2.064, 14.838], [-1.806, 4.69, 13.302], [-5.39, 2.012, 14.69], [-1.407, 0.702, 14.823], [-0.597, 3.075, 15.893], [-3.78, 0.236, 16.078], [-1.387, 7.091, 15.946], [-4.54, 4.33, 16.123], [-2.13, 4.815, 17.301], [-5.347, 2.072, 17.531], [-1.359, 0.658, 17.587], [-4.536, -2.057, 17.596], [-2.096, -1.675, 18.486], [-5.356, -4.37, 18.468], [-2.923, 2.557, 18.484], [-6.188, -0.233, 18.51], [-2.145, 4.764, 20.382], [-5.348, 2.039, 20.343], [-1.365, 0.641, 20.362], [-4.548, -2.109, 20.374], [-2.14, -1.661, 21.41], [-5.347, -4.406, 21.427], [-2.954, 2.475, 21.423], [-6.134, -0.253, 21.435], [-4.536, 4.349, 22.828], [-1.34, 7.112, 22.839], [-3.732, 0.197, 22.818], [-0.547, 2.966, 22.842], [-2.14, -1.646, 24.236], [-5.334, -4.405, 24.248], [-2.948, 2.497, 24.234], [-6.118, -0.274, 24.249], [-2.141, 4.786, 25.288], [-5.338, 2.028, 25.295], [-1.353, 0.649, 25.288], [-4.527, -2.12, 25.302], [-2.126, -1.636, 27.17], [-5.325, -4.394, 27.168], [-2.941, 2.506, 27.154], [-6.111, -0.256, 27.143], [-2.135, 4.8, 28.156], [-5.321, 2.059, 28.164], [-1.344, 0.672, 28.121], [-4.511, -2.1, 28.169]]}}], "notes_on_the_results": {"notes": ["the search could add or remove atoms at the chemical potentials given, as if from a reservoir, and the interface energy includes what that gained; had the two crystals been their only source, with pure elements left over, the same cells would give 1.71 J/m², or less if those elements reacted in turn"]}, "run_times": ["structure search with the learned potential PET-MAD (188 atoms): 1,020 s on 16 vCPUs (AMD EPYC).", "r²SCAN relaxation in our DFT code (188 atoms): 360 s on 16 vCPUs (AMD EPYC).", "r²SCAN single point in our DFT code (188 atoms): 248 s on 60 vCPUs (AMD EPYC)."]}